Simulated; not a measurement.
{"kind": "the pinning of a ferroelectric domain wall by a point defect", "material": "GaN", "phase": "wurtzite (P6₃mc), whose non-polar parent has flat hexagonal layers. That phase is assumed, and needn't be the stable one, nor switch in practice", "condition": "on its own relaxed lattice", "wall": "180° wall on (11-20), the armchair inversion boundary", "defect": "Mg in place of Ga, with a charge of −1", "site": "at (0.333, 0.667, 0) of the non-polar parent's cell", "method": "Plane-wave PAW DFT at 0 K, with no applied field and no zero-point energy, in our DFT code, whose builds are named with the runs below. The main method is r²SCAN+rVV10, on whose forces the structures were relaxed. The periodic cell has 240 sites and two walls, and is 24 Å long. Its vectors are held at the clean cell's, midway through a step. The defect repeats every 10.3 Å along the wall, one to 114 Å², and every energy is for that area. A uniform background balances its charge, with no correction. Its images make a charged sheet, whose field can attract a wall that is more polarisable than a domain. One wall was put at 6 places, 1.6 Å apart. At each, the defect began on its own site, wherever the switching had carried that, and its diffusion wasn't searched. Deep in a domain the defect lies 7.1 Å or more from either wall. Each time DFT relaxed it, the learned potential PET-MAD then relaxed 11 shaken copies, and DFT tried the lowest other forms that it found, and those from the wall's other places, if any. A wall's stated distance leaves out any slide or lean of under a fifth of a step. At its lowest place, the host's moves and any empty site count from a clean cell whose wall lies only about there, which can shift them by 0.1 Å or more. A climbing elastic band joins each place to the next. It began on the clean wall's path, and on another too where PET-MAD found a lower one from other orders of the moving rows. The wall was held flat, so that all the rows of atoms in one plane reverse together, and PET-MAD proposed the band's steps. A wall that moves row by row meets lower barriers. The values in r²SCAN, PBEsol, LDA and HSE06 are single points on the main method's structures, stretched to each one's own lattice, which tend to agree better than separate relaxations would. Our DFT code's energies are on a shifted 2×2×1 k-mesh, at a cutoff of 540 eV (510 in HSE06). Its search for lower electronic states was on for each of those points, which were closed shells, without spin.", "numerical_checks": "For 55 cases in AlN, GaN and ZnO, a cell of 1.5 or 2 times the area, with longer columns, changed 54 bindings by 0.012 eV on average (7% of their mean size, and 0.15 eV at most, though some under 0.04 eV rose by half or more), and one by 0.22 eV, or 46% (GaN's N vacancy with a charge of +3, which took another form in the wider cell). But the barrier through the defect, less the clean wall's, fell in 46 of the 47 that have one, on average by about 100% of its mean size, and in nine enough to change its sign. For three defects in PbTiO₃, at 2.25 times the area, those two changes were 27% and 87%. For six at HfO₂'s Pbca wall, at twice the area, they were 7% and 104%, and for a charged vacancy the second changed sign. At another of HfO₂'s (010) walls three bindings fell by 8 to 38%, most for a charged vacancy that had held the wall partway through a step. So barriers, and such bindings, hold only for the cell that is named. Other walls of fluorites, and the niobates, hadn't been compared so. In 16 cases VASP's bindings on the same structures differed by 4% on average. Three times as many shaken copies changed none of 15 defects in AlN, HfO₂ and PbTiO₃ by over 1 meV, but shakes can miss a lower form altogether. Only fluorites can have had such starts, and the method says if they did. ", "series": ["The 180° wall on (11-20), the armchair inversion boundary, in GaN, on its own relaxed lattice, with a defect at (0.333, 0.667, 0) of the non-polar parent's cell, in a supercell of 240 sites, changing the defect"], "lab_check": "No measured barrier or binding energy was found, nor any directly measured wall energy, so those are unchecked. The main method met five of six marks on walls' structure and gap, which were set beforehand. At GaN's (10-10) wall one domain's Ga layers lie 7.5 pm along c from the other's N layers, against a measured 8 ± 1 (7% less), and the wall expands by 4.7 pm, against 0 ± 4, which is the miss (1.7% of the planes' spacing; Labat et al., doi:10.1021/acsnano.5b03857). That plane is lower than (11-20), as is seen. The gap there is unchanged within 0.4%, where luminescence suggests a fall of 0.55% (arXiv:1607.04036). That met its mark only barely, so small changes of a gap shouldn't be trusted. In GaN with 31% Sc, the steps between facing columns are 2% larger for the metals, and 15% smaller for N, than those imaged in a film that its authors modelled at that share (arXiv:2312.08645).", "frame": "The wall lies in the xy plane, with the domain A above it and B below, and a step moves it upwards, so that B grows. From the non-polar parent, A's cations are shifted against its anions towards +x, and B's towards −x, and at a 90° wall both towards +z as well. A row is a line of atoms along x.", "meanings": "The binding energy is how far the lowest of the wall's places lies below the defect deep in the domain that it prefers. It's about zero or negative for a defect that repels the wall. The highest climb is the largest rise from any place to a later one as the wall passes, where steps beyond those calculated are taken to have the clean barrier.", "binding_energy_eV": {"r²SCAN+rVV10": 0.037, "r²SCAN": 0.03, "PBEsol": 0.03, "LDA": 0.042, "HSE06": 0.026}, "energy_deep_in_B_less_that_deep_in_A_eV": {"r²SCAN+rVV10": 0.0, "r²SCAN": 0.0, "PBEsol": 0.0, "LDA": 0.0, "HSE06": 0.0}, "clean_wall's_barrier_eV": {"r²SCAN+rVV10": 2.263, "r²SCAN": 2.256, "PBEsol": 2.176, "LDA": 2.277, "HSE06": 2.262}, "barrier_of_the_step_through_the_defect_upwards_and_downwards_eV": {"r²SCAN+rVV10": [2.184, 2.184], "r²SCAN": [2.185, 2.185], "PBEsol": [2.103, 2.103], "LDA": [2.191, 2.191], "HSE06": [2.193, 2.193]}, "highest_climb_to_pass_the_defect_upwards_and_downwards_eV": {"r²SCAN+rVV10": [2.304, 2.305], "r²SCAN": [2.298, 2.298], "PBEsol": [2.215, 2.215], "LDA": [2.319, 2.319], "HSE06": [2.305, 2.304]}, "agreement": "The methods agree on the sign of the defect's binding energy to the wall, and span 38% of the largest value. The methods agree on the sign of the barrier of the step through the defect, as the mean of its two directions, less the clean wall's, and span 19% of the largest value. The methods agree on the sign of the highest climb to pass the defect, in the harder direction, less the clean wall's barrier, and span 9% of the largest value.", "as_the_wall_passes": {"states": ["defect deep in A", "wall 4.0 Å below the defect", "top of band 1", "wall 2.4 Å below the defect", "top of band 2", "wall 0.8 Å below the defect", "top of band 3", "wall 0.8 Å above the defect", "top of band 4", "wall 2.4 Å above the defect", "top of band 5", "wall 4.0 Å above the defect", "defect deep in B"], "energies_eV": {"r²SCAN+rVV10": [0.0, -0.013, 2.257, 0.043, 2.268, -0.037, 2.147, -0.037, 2.267, 0.043, 2.256, -0.013, 0.0], "r²SCAN": [0.0, -0.014, 2.25, 0.043, 2.268, -0.03, 2.155, -0.03, 2.268, 0.043, 2.25, -0.014, 0.0], "PBEsol": [0.0, -0.012, 2.172, 0.043, 2.185, -0.03, 2.073, -0.03, 2.186, 0.043, 2.172, -0.012, 0.0], "LDA": [0.0, -0.013, 2.274, 0.046, 2.275, -0.042, 2.149, -0.041, 2.275, 0.046, 2.274, -0.013, 0.0], "HSE06": [0.0, -0.014, 2.256, 0.044, 2.278, -0.026, 2.167, -0.026, 2.279, 0.044, 2.256, -0.014, 0.0]}}, "in_r²SCAN+rVV10": {"clean_wall_energy_mJ_per_m2": 398, "single_domain": {"lattice_Å": {"a": 3.177, "c": 5.174}, "change_of_polarisation_as_the_wall_passes_by_Berry_phases_µC_per_cm2": 268.4}, "deep_in_A": {"Mg in place of Ga": {"distances_to_the_nearest_counter_ions_Å": [2.03, 2.03, 2.03, 2.04, 3.2], "Bader_charge": 1.69}, "furthest_move_of_a_host_atom": "N, by 0.10 Å"}, "deep_in_B": {"Mg in place of Ga": {"distances_to_the_nearest_counter_ions_Å": [2.03, 2.03, 2.03, 2.04, 3.2], "Bader_charge": 1.69}, "furthest_move_of_a_host_atom": "N, by 0.10 Å"}, "at_the_lowest_of_the_wall's_places": {"Mg in place of Ga": {"distances_to_the_nearest_counter_ions_Å": [1.99, 2.02, 2.03, 2.09, 3.16], "Bader_charge": 1.7}, "furthest_move_of_a_host_atom": "N, by 0.10 Å"}}, "from_the_last_filled_level_to_the_first_empty_one_on_the_k-mesh_deep_in_A_deep_in_B_and_at_the_lowest_place_eV": {"about": "The charged sheet bends the bands across this cell, which can narrow these by 1 eV or more, and in a squat cell its images can widen them. So they're neither the crystal's gap nor a lone defect's level.", "r²SCAN+rVV10": [3.07, 3.07, 2.98], "HSE06": [3.9, 3.9, 3.81], "with_the_walls_and_no_defect": {"r²SCAN+rVV10": 3.21, "HSE06": 4.04}}, "structure_in_r²SCAN+rVV10": {"about": "The atoms within 3.9 Å of the defect at the lowest of the wall's places, in Å from it.", "atoms": ["Mg 0.000 0.000 0.000", "N -0.598 1.900 0.002", "N -0.617 -0.981 1.653", "N -0.029 -0.980 -1.772", "N 2.086 -0.026 -0.022", "Ga 1.910 -0.953 -1.686", "Ga -2.533 1.806 0.012", "Ga -2.519 -0.942 1.577", "Ga 0.051 2.746 1.550", "Ga 0.046 -0.027 3.154", "Ga 2.612 1.775 0.000", "N -3.162 -0.006 0.010", "Ga 0.046 -2.756 1.574", "Ga 2.638 -0.933 1.542", "Ga -0.643 -2.745 -1.714", "Ga -0.651 2.772 -1.685", "Ga -0.665 -0.023 -3.262", "N -0.582 1.821 3.160", "N -0.577 -3.688 -0.002", "N -0.032 1.818 -3.265", "N 2.003 -0.018 3.156", "N 2.002 2.741 1.569", "Ga -3.219 -0.950 -1.687", "N 1.997 -2.768 1.572"]}, "run_times": ["r²SCAN+rVV10 relaxation of the unit cell in our DFT code, with starts or steps proposed by the learned potential PET-MAD, and its Berry phases (4 atoms): 25 s on 8 vCPUs (AMD EPYC).", "r²SCAN+rVV10 relaxations and elastic bands of a clean wall in our DFT code, with starts or steps proposed by the learned potential PET-MAD (60 atoms): 821 s on 8 vCPUs (AMD EPYC).", "r²SCAN+rVV10 single points in our DFT code, with a search for lower electronic states (60 atoms): 89 s on 8 vCPUs (AMD EPYC).", "r²SCAN+rVV10 relaxations and elastic bands of the clean wall in the defect's cell, in our DFT code, with starts or steps proposed by the learned potential PET-MAD (240 atoms): 3,307 s on 32 vCPUs (AMD EPYC).", "r²SCAN+rVV10 relaxations of the defect with the wall at one place, in our DFT code, with starts or steps proposed by the learned potential PET-MAD, 8 runs (240 atoms): 174 to 449 s each on 16 vCPUs (AMD EPYC, Intel Xeon).", "r²SCAN+rVV10 relaxations in our DFT code, where the defect's forms at the wall's places differed, from each other's: 12 s on 16 vCPUs (Intel Xeon).", "r²SCAN+rVV10 elastic bands of one step of the wall, in our DFT code, with starts or steps proposed by the learned potential PET-MAD, 5 runs (240 atoms): 1,842 to 4,850 s each on 16 vCPUs (AMD EPYC, Intel Xeon).", "r²SCAN+rVV10 single points in our DFT code, with a search for lower electronic states, 2 runs (240 atoms): 791 to 1,858 s each on 16 vCPUs (AMD EPYC 9755, Intel Xeon).", "r²SCAN relaxation of the unit cell in our DFT code, with starts or steps proposed by the learned potential PET-MAD, and its Berry phases (4 atoms): 25 s on 8 vCPUs (AMD EPYC).", "r²SCAN single points in our DFT code, with a search for lower electronic states, 2 runs (240 atoms): 1,251 to 1,608 s each on 16 vCPUs (Intel Xeon, Intel Xeon 6975P-C).", "PBEsol relaxation of the unit cell in our DFT code, with starts or steps proposed by the learned potential PET-MAD, and its Berry phases (4 atoms): 22 s on 8 vCPUs (AMD EPYC).", "PBEsol single points in our DFT code, with a search for lower electronic states, 2 runs (240 atoms): 424 to 1,517 s each on 16 vCPUs (AMD EPYC, AMD EPYC 9755).", "LDA relaxation of the unit cell in our DFT code, with starts or steps proposed by the learned potential PET-MAD, and its Berry phases (4 atoms): 28 s on 8 vCPUs (AMD EPYC).", "LDA single points in our DFT code, with a search for lower electronic states, 2 runs (240 atoms): 297 to 1,003 s each on 16 vCPUs (AMD EPYC, Intel Xeon 6975P-C).", "HSE06 relaxation of the unit cell in our DFT code, with starts or steps proposed by the learned potential PET-MAD (4 atoms): 28 s on 8 vCPUs (AMD EPYC).", "HSE06 single points in our DFT code, with a search for lower electronic states, 2 runs (240 atoms): 207 to 421 s each on one H100."]}